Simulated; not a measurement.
{"formula": "C4H12N6O4S2", "space_group": "C2/c", "property": "band gap", "method": {"name": "HSE06, without phonons or spin–orbit coupling, but for the values that name the coupling", "program": "dft", "known_error": ""}, "notes": ["Coordinates of k are in the reciprocal axes of the conventional cell."], "values": {"band_gap_eV": 3.01, "gap_type": "indirect", "valence_top_at": "Γ", "conduction_bottom_at": "zone-boundary point k = (0.5, 0.5, 0)", "least_direct_gap_eV": 3.17, "least_direct_gap_at": "zone-boundary point k = (1, 0, 0)", "band_gap_with_spin_orbit_eV": 3.01}, "structure": {"cell": {"a": 19.593, "b": 6.39, "c": 9.219, "beta": 113.18}, "sites": [["C", "8f", 0.0096, 0.2503, 0.1828], ["C", "8f", 0.0638, 0.2382, 0.9912], ["H", "8f", 0.0774, 0.2354, 0.7869], ["H", "8f", 0.1369, 0.3335, 0.5555], ["H", "8f", 0.1584, 0.1774, 0.9587], ["H", "8f", 0.2114, 0.2139, 0.6062], ["H", "8f", 0.2249, 0.4273, 0.81], ["H", "8f", 0.2247, 0.4913, 0.474], ["O", "8f", 0.1909, 0.3543, 0.6103], ["O", "8f", 0.2436, 0.0256, 0.0826], ["N", "8f", 0.0096, 0.2549, 0.5718], ["N", "8f", 0.0391, 0.2627, 0.4624], ["N", "8f", 0.1056, 0.2343, 0.9074], ["S", "8f", 0.1006, 0.2298, 0.1974]], "relaxed_in": "r²SCAN+rVV10", "starting_structure": "a measured one from the Crystallography Open Database"}, "ground_state": {"method": "r²SCAN+rVV10", "program": "dft", "energy_above_hull_meV_per_atom": 149, "band_gap_eV": 2.3, "magnetic_order": "none"}, "notes_on_the_results": {"notes": ["Spin–orbit coupling doesn't change the gap in r²SCAN on this structure, and so is taken not to change HSE06's.", "The remaining notes are on the crystal's structure and ground state.", "Its volume ends 8% smaller than in the measured structure from which it began. The calculation leaves out thermal and zero-point expansion."]}, "run_times": {"this_property": ["HSE06 single point with band energies (56 atoms, 16 k-points, bands at 3 k-points): 34 s on 16 vCPUs (Intel Xeon).", "r²SCAN single point (56 atoms, 16 k-points): 15 s on 4 vCPUs (Intel Xeon).", "r²SCAN single point (56 atoms, 80 k-points): 15 s on 16 vCPUs (Intel Xeon).", "r²SCAN single point with band energies, 3 runs (56 atoms, 16 k-points): from 6 s (bands at 19 k-points) to 14 s (bands at 63 k-points) on 16 vCPUs, summing to 31 s.", "r²SCAN+SOC single point with band energies (56 atoms, 16 k-points, with a search for the band edges over many further k-points): 29 s on 16 vCPUs (AMD EPYC).", "Together these used 30 vCPU-minutes.", "Of these, the runs added for a study of the band edges with spin–orbit coupling (methods run: r²SCAN, r²SCAN+SOC) used 21 vCPU-minutes.", "A calculation may also rest on runs that weren't added for it."]}}